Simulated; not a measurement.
{"formula": "TaNbZn2", "space_group": "P4/mmm", "property": "Bader charges", "method": {"name": "r²SCAN, with Bader's analysis of the density", "program": "our DFT code", "known_error": "In our tests on over 100 crystals, our DFT code's and VASP's mean charges of an element differed by 0.01 e in the median, and by about 0.3 e at most, in perchlorates, where our DFT code's match a calculation with all the electrons."}, "notes": ["A Bader charge is not an oxidation state: in a salt it's usually smaller, and in an alloy it also counts how the atoms share the space.", "Our own script averages the atoms' charges, and gives any maximum of the density on a bond between two like atoms of a non-metal or metalloid to those atoms.", "Electrons between the atoms, as in an electride, count as an atom's unless the density has a maximum there.", "The values leave out spin–orbit coupling."], "values": {"mean_charges_e": {"Ta": 0.56, "Nb": 0.58, "Zn": -0.57}, "mean_basin_volumes_Å3": {"Ta": 16.8, "Nb": 15.9, "Zn": 15.3}}, "structure": {"cell": {"a": 3.997, "c": 3.957}, "sites": [["Ta", "1a", 0, 0, 0], ["Nb", "1c", 0.5, 0.5, 0], ["Zn", "2e", 0, 0.5, 0.5]], "relaxed_in": "r²SCAN", "starting_structure": "a calculated one from the Alexandria database"}, "ground_state": {"method": "r²SCAN", "program": "our DFT code", "energy_above_hull_meV_per_atom": 99, "magnetic_order": "none"}, "run_times": {"this_property": ["Our DFT code, r²SCAN single point with Bader charges (4 atoms, 3,380 k-points): 26 s on 4 vCPUs (AMD EPYC)."]}}